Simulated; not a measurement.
{"formula": "Y3Ga5O12", "space_group": "Ia-3d", "property": "relaxed structure and ground state", "method": {"name": "BEEF-vdW", "program": "VASP 6.6.1", "in_general": "The crystal is relaxed with density functional theory in VASP, a plane-wave PAW code, using BEEF-vdW, a nonlocal van der Waals functional that was trained on molecules, solids and surfaces, with spin. DFT starts from a learned potential's guess (PET-MAD or PET-OMat) where that lies near the starting structure, and from the starting structure too where the guess goes far. A few collinear magnetic orders are tried wherever a moment survives, and the relaxation keeps the starting symmetry unless such an order lowers it. All this is at 0 K, for perfectly ordered crystals, without zero-point energy, spin–orbit coupling or a Hubbard U. VASP gives the energies, forces and stresses, and our own optimiser moves the atoms and the cell, with the stress corrected for the finite cutoff."}, "values": {"volume_Å3_per_atom": 12.09, "density_g_per_cm3": 5.54, "formation_energy_eV_per_atom": -2.551, "band_gap_eV": 3.4, "least_direct_gap_eV": 3.4, "magnetic_order": "none"}, "structure": {"cell": {"a": 12.46}, "sites": [["Y", "24c", 0.125, 0, 0.25], ["Ga", "16a", 0, 0, 0], ["Ga", "24d", 0.375, 0, 0.25], ["O", "96h", 0.0267, 0.0556, 0.6506]], "relaxed_in": "BEEF-vdW", "starting_structure": "a measured one from the Crystallography Open Database", "before_relaxation": {"space_group": "Ia-3d", "cell": {"a": 12.273}, "sites": [["Y", "24c", 0.125, 0, 0.25], ["Ga", "16a", 0, 0, 0], ["Ga", "24d", 0.375, 0, 0.25], ["O", "96h", 0.0274, 0.0546, 0.6493]]}}, "measured": ["Measured at an unlisted temperature: a = 12.273 Å (Nakatsuka et al., Acta Crystallographica B, 1995; COD 2101373). The relaxed volume is 4.6% larger. In the measured cell, the relaxed fractional coordinates put every atom within 0.03 Å of its measured place."], "notes_on_the_results": {"notes": ["Relaxed Y₃Ga₅O₁₂: space group Ia-3d, 80 atoms in the primitive cell, 12.09 Å³ per atom, 5.54 g/cm³", "Neighbours: Y has 8 O (4 at 2.36 and 4 at 2.47 Å). Ga1 has 6 O at 2.03 Å [GaO₆ octahedron, angles 84 to 96°]. Ga2 has 4 O at 1.87 Å [GaO₄ tetrahedron, angles 98 to 115°]. O has 2 Ga at 1.87 and 2.03 Å (126° apart) and 2 Y at 2.36 and 2.47 Å. The shortest Y–Ga distance is 3.11 Å, Ga–Ga 3.48 Å and Y–Y 3.81 Å.", "Formation energy: −2.551 eV per atom, from hcp Y (space group P6_3/mmc), α-Ga (space group Cmce) and O₂ molecules.", "Magnetism: no moments survive from a start with parallel spins.", "Band gap (BEEF-vdW): 3.40 eV, direct, at Γ."]}, "run_times": {"this_calculation": ["The learned potential PET-MAD, first guess at the structure, which DFT may not use (80 atoms): 13 s on 4 vCPUs (AMD EPYC).", "VASP, BEEF-vdW single point, 2 runs (80 atoms): 9.4 min (2×2×2 k-mesh, spin-polarised, light settings) and 11 min (3×3×3 k-mesh) on 32 vCPUs.", "The learned potential PET-OMat, finite-difference Hessian to precondition DFT's relaxation (80 atoms): 12 s on 4 vCPUs (Intel Xeon).", "VASP, BEEF-vdW relaxation (80 atoms, 2×2×2 k-mesh, 5 steps): 23 min on 32 vCPUs (Intel Xeon).", "VASP, BEEF-vdW single point with band energies (80 atoms, 3×3×3 k-mesh, bands at 10 k-points): 25 min on 32 vCPUs (AMD EPYC).", "Together these used 36 vCPU-hours."]}}